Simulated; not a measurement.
{"title": "Ligand's removal by adsorbed hydrogen, on bare Cu(111): first CH₄ dissociates at a bond to H; and in this step the two parts join again and leave", "sort": "ligand's removal by adsorbed hydrogen", "process": "Steps of this sort occur in the reducing step of a metal's deposition. These molecules and this surface are one of many combinations that were calculated for comparison, and need not be a working process.", "equation": "Me* + H* → CH₄", "notation": "A star marks what is bound to the surface.", "surface": "bare Cu(111), carrying the product of CH₄ → Me* + H*", "molecules": ["CH₄, methane"], "series": [{"series": "on several surfaces: first CH₄ dissociates at a bond to H; and in this step the two parts join again and leave", "what_changes": "the surface", "here": "bare Cu(111)"}, {"series": "on bare Cu(111): first HL dissociates at a bond to H; and in this step the two parts join again and leave", "what_changes": "the ligand L", "here": "Me"}], "method": {"slab": "The slab was cut from the bulk crystal, with 4 atomic layers. The lowest 2 are held at the bulk's places. The cell has r²SCAN+rVV10's own lattice constants. For this record DFT relaxed all but the 32 held atoms of the slab's 69 (Cu₆₄CH₄), in a periodic cell of 10.07 by 10.07 Å at 120° (0.88 nm²) that is 22.5 Å high.", "dft": "Plane-wave PAW DFT in our DFT code, with a cutoff of 510 eV (around which the plane waves fade out), a 4×4 mesh of k-points shifted from Γ by 0.5 and 0.5 of a step, Gaussian smearing of 0.2 eV and a dipole correction. Each gas is one molecule in a box, at the same cutoff. Structures were converged on r²SCAN+rVV10's own forces, to 0.03 eV/Å unless a doubt says otherwise, by our optimiser, in which a learned potential only chooses the next point. Each energy is then a single point with a search for lower electronic states, magnetic ones included. The values in rev-vdW-DF2 and RPBE are such single points on r²SCAN+rVV10's structures, and not those methods' own minima or saddles. RPBE has no dispersion term, so can put a state that dispersion binds, as it does a large adsorbed molecule, far too high.", "search": "Paths were searched with the potential PET-MAD (PET-MAD-S 1.6, learned from r²SCAN without spin), with D3(BJ) added. From 1 choice of reacting atoms it relaxed 192 poses with the bonds half made, tried to climb from 4 of them to saddles, and drove the bonds from 20 other starts, and found 24 paths, repeats included. A second learned potential made 122 further searches for saddles. 3 of the lowest paths were then tried in DFT. The record gives one that runs downhill from the gas if there is one, and otherwise the lowest, preferring those without side reactions. Each saddle has a negative curvature in DFT, and was followed down on both sides. A lower path, or another reaction altogether, may exist.", "zero_point_terms": "They are harmonic, from the vibrations of 10 atoms at and around the reacting bonds, with all the others held. Each is for r²SCAN+rVV10's own states, and needn't suit a method whose value is between others.", "warnings": "The optimiser's points go through the program's interface for dynamics, which can warn of a trajectory's energy whenever the search jumps to an unrelated structure. A real change of electronic state at a given structure shows against its single point, and is then listed as a doubt."}, "known_errors": ["Too few measurements were found to check this sort of step. Against the barrier to H₂'s desorption from Cu(111), derived from experiments, r²SCAN+rVV10 was 0.10 eV too high (11% of its size). On the same structures the error was 0.01 eV (1%) in rev-vdW-DF2, 0.01 eV (1%) in RPBE.", "In 97 random steps of this kind, searched with one potential, a second search with twice the tries found a path more than 0.1 eV lower, or one with no barrier, in 16, where barriers averaged 0.9 eV. Three slower ones hadn't ended, and neither search can find a mechanism that wasn't among its routes.", "On our structures, mostly of non-metals, VASP's single points repeated 133 of r²SCAN+rVV10's barriers to 0.008 eV on average (1% of their mean size), and 159 reaction energies to 0.012 eV (1%). A finer k-mesh moved such values by under 0.01 eV on average (under 1%), and by 0.17 eV at most.", "Energies are electronic ones, extrapolated to no smearing, with no zero-point, thermal or entropy terms and no spin–orbit coupling. They hold for this slab and coverage, and the slab's size wasn't varied for this case."], "reacting_bonds": {"site_and_mechanism": "from neighbouring sites", "bonds_to_form": ["H66–C65"], "bonds_free_to_break_or_stay": ["H66–Cu57", "H66–Cu60", "H66–Cu61", "C65–Cu55", "C65–Cu59", "C65–Cu60"]}, "outcome": "One saddle was found on the path.", "values": [{"quantity": "barrier", "definition": "The energy of the saddle less that of the surface before the step.", "eV": {"r²SCAN+rVV10": 0.98, "rev-vdW-DF2": 0.78, "RPBE": 0.67}, "agreement": "The slab's 2 methods with dispersion span 0.20 eV, or 20% of r²SCAN+rVV10's value.", "zero_point_term_to_add_eV": {"r²SCAN+rVV10": -0.02}}, {"quantity": "reverse barrier", "definition": "The energy of the saddle less that of the path's end.", "eV": {"r²SCAN+rVV10": 1.46, "rev-vdW-DF2": 1.54, "RPBE": 1.84}, "agreement": "The slab's 2 methods with dispersion span 0.08 eV, or 5% of r²SCAN+rVV10's value.", "zero_point_term_to_add_eV": {"r²SCAN+rVV10": -0.15}}, {"quantity": "reaction energy", "definition": "The energy of the products apart less that of the surface before the step. It's negative where the step releases energy. The surface after was relaxed from this path's end, and may not be in its lowest form.", "eV": {"r²SCAN+rVV10": -0.33, "rev-vdW-DF2": -0.66, "RPBE": -1.28}, "agreement": "The slab's 2 methods with dispersion agree on the sign, and span 0.33 eV, or 100% of r²SCAN+rVV10's value. RPBE, without dispersion, has the same sign as r²SCAN+rVV10.", "zero_point_term_to_add_eV": {"r²SCAN+rVV10": 0.11}}, {"quantity": "reaction energy before anything leaves", "definition": "The energy of the path's end less that of the surface before the step.", "eV": {"r²SCAN+rVV10": -0.48, "rev-vdW-DF2": -0.76, "RPBE": -1.17}, "agreement": "The slab's 2 methods with dispersion agree on the sign, and span 0.28 eV, or 58% of r²SCAN+rVV10's value. RPBE, without dispersion, has the same sign as r²SCAN+rVV10.", "zero_point_term_to_add_eV": {"r²SCAN+rVV10": 0.13}}, {"quantity": "desorption energy of what leaves", "definition": "The energy of the products apart less that of the path's end. It includes the surface's relaxation afterwards, and no barrier to it was searched for.", "eV": {"r²SCAN+rVV10": 0.15, "rev-vdW-DF2": 0.1, "RPBE": -0.12}, "agreement": "The slab's 2 methods with dispersion agree on the sign, and span 0.05 eV, or 33% of r²SCAN+rVV10's value. RPBE, without dispersion, has the opposite sign to r²SCAN+rVV10.", "zero_point_term_to_add_eV": {"r²SCAN+rVV10": -0.02}}], "rate_constants": {"about": "log₁₀ of rates in s⁻¹ over one saddle at one site, by harmonic transition-state theory. Each takes its method's energies, and r²SCAN+rVV10's quantum vibrations of the atoms that the zero-point terms cover, with those under 50 cm⁻¹ raised to that. The spread is that of the methods with dispersion. It isn't the whole error, since tunnelling, other paths, anharmonic motion and the other atoms' entropy are left out. None is given where a barrier is too low for the theory, or from a molecule that the method binds by under 3kT. They haven't been checked against measurements, and aren't rates of growth or etching.", "tables": [{"of": "From the surface before the step over the saddle.", "rates": [{"celsius": 100, "log10_per_second": {"r²SCAN+rVV10": 0.3, "rev-vdW-DF2": 3.0, "RPBE": 4.5}, "spread_in_decades": 2.7}, {"celsius": 200, "log10_per_second": {"r²SCAN+rVV10": 3.2, "rev-vdW-DF2": 5.3, "RPBE": 6.4}, "spread_in_decades": 2.1}, {"celsius": 300, "log10_per_second": {"r²SCAN+rVV10": 5.0, "rev-vdW-DF2": 6.8, "RPBE": 7.7}, "spread_in_decades": 1.8}, {"celsius": 400, "log10_per_second": {"r²SCAN+rVV10": 6.3, "rev-vdW-DF2": 7.8, "RPBE": 8.6}, "spread_in_decades": 1.5}]}, {"of": "Backwards from the path's end over the saddle. The molecule can desorb instead, so this doesn't rank gases by how readily they react.", "rates": [{"celsius": 100, "log10_per_second": {"r²SCAN+rVV10": -6.5, "rev-vdW-DF2": null, "RPBE": null}}, {"celsius": 200, "log10_per_second": {"r²SCAN+rVV10": -2.8, "rev-vdW-DF2": null, "RPBE": null}}]}]}, "notes": ["A separate search over sites and conformers found no product of this equation alone that lies more than 0.05 eV below this path's."], "states": {"about": "All of these are r²SCAN+rVV10's, unless a key names another method. An atom's number is its place in the cell, and a bonded neighbour is any atom within about 1.3 times the sum of the covalent radii, which at a saddle can be a mere contact. Energies count from the surface before the step, with any arriving gas far away. An imaginary wavenumber is from DFT's curvature along a direction that the optimiser's model gave, so its size is a lower limit. Stiff vibrations are the harmonic ones above 1300 cm⁻¹, of the atoms around the reacting bonds alone. Where a molecule has no bound empty level, its LUMO is a state of its box. A d band's centre is taken from 10 eV below the Fermi level to 5 eV above. The dipole is the whole cell's, and is positive where its positive end is on top.", "in_order": [{"state": "the surface before the step", "is": "a minimum", "energy_eV": 0.0, "lengths_Å": {"H66–C65": 3.22, "H66–Cu57": 1.71, "H66–Cu60": 1.76, "H66–Cu61": 1.71, "C65–Cu55": 2.18, "C65–Cu59": 2.18, "C65–Cu60": 2.28}, "stiff_vibrations_per_cm": [1392, 1406, 2937, 2987, 3036], "bonded_neighbours_Å": {"Cu55": "C65 2.18, 9 Cu at 2.49 to 2.56", "Cu57": "H66 1.71, 9 Cu at 2.51 to 2.54", "Cu59": "C65 2.18, 9 Cu at 2.49 to 2.55", "Cu60": "H66 1.76, C65 2.28, 9 Cu at 2.49 to 2.59", "Cu61": "H66 1.71, 9 Cu at 2.51 to 2.54", "C65": "H68 1.10, H67 1.10, H69 1.10, Cu59 2.18, Cu55 2.18, Cu60 2.28", "H66": "Cu57 1.71, Cu61 1.71, Cu60 1.76"}, "bader_charges_e": {"Cu55": 0.13, "Cu57": 0.08, "Cu59": 0.13, "Cu60": 0.22, "Cu61": 0.08, "C65": -0.41, "H66": -0.31}, "work_function_eV": 4.54, "d_band_centres_from_the_fermi_level_eV": {"Cu55": -2.85, "Cu57": -2.87, "Cu59": -2.87, "Cu60": -2.93, "Cu61": -2.86}, "dipole_e_Å": 0.2}, {"state": "the path's start", "is": "a minimum", "energy_eV": 0.0, "lengths_Å": {"H66–C65": 3.21, "H66–Cu57": 1.71, "H66–Cu60": 1.75, "H66–Cu61": 1.71, "C65–Cu55": 2.18, "C65–Cu59": 2.18, "C65–Cu60": 2.28}}, {"state": "the saddle", "is": "a saddle", "energy_eV": 0.98, "lengths_Å": {"H66–C65": 1.72, "H66–Cu57": 1.84, "H66–Cu60": 1.61, "H66–Cu61": 1.84, "C65–Cu55": 3.53, "C65–Cu59": 3.53, "C65–Cu60": 2.11}, "angles_deg": {"Cu57–H66–C65": 137, "Cu60–H66–C65": 79, "Cu61–H66–C65": 137, "Cu55–C65–H66": 89, "Cu59–C65–H66": 89, "Cu60–C65–H66": 48}, "imaginary_wavenumber_per_cm": 939, "stiff_vibrations_per_cm": [1378, 1423, 1437, 3039, 3142, 3163], "bonded_neighbours_Å": {"Cu55": "9 Cu at 2.48 to 2.54", "Cu57": "H66 1.84, 9 Cu at 2.49 to 2.57", "Cu59": "9 Cu at 2.48 to 2.54", "Cu60": "H66 1.61, C65 2.11, 9 Cu at 2.53 to 2.64", "Cu61": "H66 1.84, 9 Cu at 2.50 to 2.57", "C65": "H69 1.09, H68 1.09, H67 1.09, Cu60 2.11", "H66": "Cu60 1.61, Cu61 1.84, Cu57 1.84"}, "bader_charges_e": {"Cu55": -0.03, "Cu57": 0.04, "Cu59": -0.03, "Cu60": 0.18, "Cu61": 0.04, "C65": -0.21, "H66": -0.11}, "work_function_eV": 4.56, "dipole_e_Å": 0.18}, {"state": "the path's end", "is": "a minimum", "energy_eV": -0.48, "lengths_Å": {"H66–C65": 1.09, "H66–Cu57": 3.46, "H66–Cu60": 2.78, "H66–Cu61": 3.3, "C65–Cu55": 4.16, "C65–Cu59": 4.03, "C65–Cu60": 3.39}, "bonded_neighbours_Å": {"Cu55": "9 Cu at 2.50 to 2.52", "Cu57": "9 Cu at 2.50 to 2.52", "Cu59": "9 Cu at 2.50 to 2.52", "Cu60": "9 Cu at 2.50 to 2.52", "Cu61": "9 Cu at 2.50 to 2.52", "C65": "H68 1.09, H69 1.09, H67 1.09, H66 1.09", "H66": "C65 1.09"}, "bader_charges_e": {"Cu55": -0.02, "Cu57": -0.03, "Cu59": -0.02, "Cu60": 0.01, "Cu61": -0.03, "C65": 0.0, "H66": -0.01}, "work_function_eV": 4.79, "dipole_e_Å": 0.07}, {"state": "the surface after the step", "is": "a minimum", "bonded_neighbours_Å": {"Cu55": "9 Cu at 2.50 to 2.52", "Cu57": "9 Cu at 2.50 to 2.52", "Cu59": "9 Cu at 2.50 to 2.52", "Cu60": "9 Cu at 2.50 to 2.52", "Cu61": "9 Cu at 2.50 to 2.52"}, "bader_charges_e": {"Cu55": -0.03, "Cu57": -0.03, "Cu59": -0.03, "Cu60": -0.03, "Cu61": -0.03}, "work_function_eV": 4.93, "dipole_e_Å": 0.0}, {"state": "the leaving gas", "is": "a molecule of CH₄", "lengths_Å": {"H66–C65": 1.09}, "bonded_neighbours_Å": {"C65": "H68 1.09, H66 1.09, H67 1.09, H69 1.09", "H66": "C65 1.09"}, "bader_charges_e": {"C65": 0.02, "H66": -0.01}, "homo_lumo_gap_eV": {"r²SCAN+rVV10": 9.74}}]}, "structures": {"about": "Positions in Å of the reacting groups and the atoms that hold them, with the vacuum along +z. The slab is periodic in its plane, so two bonded atoms may be printed a cell apart. The minima and saddles are r²SCAN+rVV10's.", "the path's start": "Cu55 5.04 1.47 12.20; Cu57 5.02 5.83 12.17; Cu59 7.53 1.47 12.20; Cu60 6.29 3.63 12.26; Cu61 7.55 5.83 12.17; C65 6.28 2.05 13.90; H66 6.28 5.16 13.12; H67 7.17 1.53 14.29; H68 5.42 1.50 14.30; H69 6.27 3.03 14.38", "the saddle": "Cu55 5.02 1.44 12.12; Cu57 5.03 5.84 12.14; Cu59 7.56 1.44 12.12; Cu60 6.29 3.62 12.32; Cu61 7.54 5.84 12.14; C65 6.29 3.79 14.43; H66 6.29 4.98 13.18; H67 6.27 2.71 14.56; H68 5.40 4.25 14.86; H69 7.19 4.22 14.85", "the path's end": "Cu55 5.02 1.46 12.13; Cu57 5.02 5.82 12.14; Cu59 7.54 1.46 12.13; Cu60 6.28 3.64 12.14; Cu61 7.54 5.82 12.13; C65 6.50 3.39 15.51; H66 6.49 4.25 14.84; H67 6.52 2.47 14.92; H68 5.61 3.40 16.13; H69 7.39 3.43 16.14"}, "run_times": ["search for the lowest product with the learned potential PET-MAD and D3(BJ), 2 runs (69 atoms): 70 to 696 s each on 16 vCPUs (Intel Xeon).", "first guesses at the step's saddles with the learned potential PET-MAD and D3(BJ), 2 runs (69 atoms): 156 to 216 s each on 16 vCPUs (Intel Xeon).", "relaxations with a learned potential, and not DFT, 2 runs (64 to 69 atoms): 8 to 32 s each on one shared H100.", "checks of the proposed structures with the learned potential PET-MAD and D3(BJ), 3 runs (69 atoms): 18 to 74 s each on 8 vCPUs (AMD EPYC, Intel Xeon).", "r²SCAN+rVV10 relaxation in our DFT code, with the learned potential PET-MAD choosing the steps, 9 runs (64 to 69 atoms): 66 to 263 s each on 16 vCPUs (AMD EPYC, Intel Xeon).", "r²SCAN+rVV10 single point in our DFT code, with a search for lower electronic states, 12 runs (64 to 69 atoms): 377 to 5,189 s each on 16 vCPUs (AMD EPYC, Intel Xeon).", "r²SCAN+rVV10 relaxation of a molecule in our DFT code, with the learned potential PET-MAD choosing the steps, 2 runs (5 atoms): 12 to 31 s each on 8 vCPUs (AMD EPYC, Intel Xeon).", "r²SCAN+rVV10 single point of a molecule in our DFT code, with a search for lower electronic states, 2 runs (5 atoms): 13 to 41 s each on 8 vCPUs (AMD EPYC, Intel Xeon).", "search for the step's paths with the learned potential PET-MAD and D3(BJ) (69 atoms): 702 s on 16 vCPUs (Intel Xeon).", "searches for saddles and their ends with a learned potential, and not DFT, 3 runs (69 atoms): 4 to 77 s each on one shared H100.", "turning groups about their bonds, with no energies: 2 s on 4 vCPUs (AMD EPYC).", "r²SCAN+rVV10 search for saddles and their ends in our DFT code, with the learned potential PET-MAD choosing the steps (69 atoms): 2,245 s on 16 vCPUs (Intel Xeon).", "rev-vdW-DF2 single point of a molecule in our DFT code, with a search for lower electronic states (5 atoms): 20 s on 8 vCPUs (AMD EPYC 9755).", "RPBE single point of a molecule in our DFT code, with a search for lower electronic states (5 atoms): 10 s on 8 vCPUs (AMD EPYC 9755).", "rev-vdW-DF2 single point in our DFT code, with a search for lower electronic states (69 atoms): 1,393 s on 16 vCPUs (Intel Xeon).", "RPBE single point in our DFT code, with a search for lower electronic states (69 atoms): 495 s on 16 vCPUs (Intel Xeon).", "rev-vdW-DF2 single points on 3 structures in our DFT code, with a search for lower electronic states (69 atoms): 1,515 s on 16 vCPUs (Intel Xeon).", "RPBE single points on 3 structures in our DFT code, with a search for lower electronic states (69 atoms): 1,032 s on 16 vCPUs (AMD EPYC).", "r²SCAN+rVV10 force constants by finite differences in our DFT code, 4 runs (64 to 69 atoms): 593 to 5,222 s each on 16 vCPUs (AMD EPYC, Intel Xeon).", "r²SCAN+rVV10 force constants by finite differences in our DFT code (5 atoms): 96 s on 8 vCPUs (AMD EPYC 9755)."]}